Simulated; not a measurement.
{"material": "amorphous SiO₂/largely crystalline HfO₂ with an oxide layer of 75% Nd and 25% Sm", "family": "dipole layers between amorphous silica and largely crystalline hafnia", "design": {"dopant": "Sm", "codopant": "Nd", "share": 75}, "added_cations_1e14_per_cm2": {"Nd": 5.44, "Sm": 1.81}, "method": "Learned potentials made this structure. NEP89 quenched the two films, and PET-MAD relaxed them, and then, with every mass set to 25 u, melted the middle of the stack at 5000 K, held it at 3200 K for 4.5 ps, cooled it to 1400 K in 9 ps and then to 100 K, and relaxed it. r²SCAN in our DFT code at 500 eV (PAW, Γ point, dipole correction) then relaxed it for up to 12 steps, towards 0.12 eV/Å. Atoms tagged 0 stayed where the potentials put them, and those tagged 2 moved as one body. The undoped stacks' and crystalline oxides' values were calculated beforehand in our DFT code, with the same PAW files. A threshold shift is the vacuum step of a blank, which is the same stack with a layer of HfO₂, less this stack's. The learned potential is poor for open 4f shells, so it melted La in place of Nd, and only the DFT relaxation tells the two apart. There Nd is trivalent, with its 4f electrons held in the core, so their levels are left out of the gap. The learned potential is poor for open 4f shells, so it melted Y in place of Sm, and only the DFT relaxation tells the two apart. There Sm is trivalent, with its 4f electrons held in the core, so their levels are left out of the gap.", "check_against_measurements": "This method missed its check: for six elements, differences between mean shifts were 0.32 V off, where 0.25 was allowed and predicting no change gives 0.44. That supports a large change's direction, and not its size. The other quantities are unchecked. No measured shift was compared for Nd. No measured shift was compared for Sm.", "limits": "There is no silicon channel, gate metal or fixed charge, and the layer was put at the interface by hand. The potentials have no explicit long-range electrostatics. PET-MAD's energies favour large dipoles more than r²SCAN's do, so it probably exaggerates differences between layers. The slab's free faces can set its gap. The melt's height is fixed by an assumed volume for each oxide, which the added thickness mostly repeats.", "note": "This is one small glass. Its step scatters from glass to glass by 0.6 to 1.2 V, depending on the layer, so only the mean of many is a prediction. A state's shares are as our DFT code divides it among the atoms, and another division would give other shares.", "caution": "Some of these results are doubtful; see the notes after them.", "zero_of_the_shifts": "The blank only adds HfO₂ to HfO₂, which should shift nothing, yet its vacuum step lies 0.26 ± 0.05 V from that of the stack with no layer, for an unknown cause. So the zero of these shifts is unsure by about that much, and those from the blank were mostly more negative than the measured ones.", "threshold_shift_of_all_cells_V": {"mean": -0.48, "standard_error": 0.07, "cells": 128, "mean_from_the_stack_with_no_layer": -0.215}, "r2SCAN": {"vacuum_step_hafnia_less_silica_eV": -0.351, "slab_gap_eV": 3.867, "highest_filled_state_shares": {"O": 0.95, "Si": 0.03, "Hf": 0.01, "Sm": 0.0, "Nd": 0.01}, "lowest_empty_state_shares": {"O": 0.46, "Si": 0.0, "Hf": 0.53, "Sm": 0.0, "Nd": 0.0}, "threshold_shift_V": -1.339, "largest_force_left_eV_per_angstrom": 0.107, "dopants": {"Nd": {"effective_coordination_number": 5.49, "oxygen_bond_angstrom": 2.394, "share_of_its_oxygens_on_Si": 0.52, "share_of_its_oxygens_on_Hf": 0.52}, "Sm": {"effective_coordination_number": 3.95, "oxygen_bond_angstrom": 2.24, "share_of_its_oxygens_on_Si": 1.0, "share_of_its_oxygens_on_Hf": 0.0}}, "Si_O_Si_bridges": 39, "oxygens_on_one_Si": 18, "O_O_bonds": 0}, "structure_from_the_learned_potentials": {"cell_angstrom": [10.5, 10.5, 30.0], "elements": "O O O O O O O O O Si O O Si Si O Si Si Si O O O O O O O Si O O O O O Si O O O O O O O O O O Si Si Si O Si O O O Si O O O Si Si O O Si Si Si O Si O Si Si O O Si O Si Si O Hf O O O O O O O Hf Hf O O O Hf Hf O Hf O O O Hf Hf O Hf O O O Hf O O O O O O Hf O O O O Hf O O Hf O Hf Hf O O O O Hf O Hf O O O O O Hf O Hf Hf O Hf Hf O Hf O Hf O O Sm O O O O O O Nd O Nd Nd Nd Sm O Nd O O O Nd O", "tags": "10010001001010111010110111011000110111100011001000000010111011111011000022212112122111212112221111111212121121222111112212211211122222122122212211111111111111111111", "positions_angstrom": [[3.218, 10.189, 9.951], [7.977, 2.748, 7.121], [0.426, 9.484, 7.704], [4.699, 7.519, 13.32], [2.584, 2.646, 5.994], [4.185, 0.449, 6.455], [9.515, 9.741, 5.517], [1.488, 5.781, 10.059], [2.039, 4.202, 8.02], [7.746, 1.691, 8.317], [8.936, 0.164, 13.909], [6.371, 1.012, 7.86], [2.989, 1.244, 9.605], [0.568, 9.525, 6.077], [0.407, 3.034, 15.309], [5.357, 5.09, 9.98], [1.807, 5.491, 11.652], [9.56, 9.828, 8.491], [5.849, 10.321, 10.612], [1.297, 8.131, 5.58], [8.567, 6.148, 10.342], [4.537, 1.836, 9.628], [8.597, 4.931, 5.88], [7.208, 4.243, 12.846], [7.363, 1.915, 9.899], [1.285, 2.378, 12.076], [0.085, 3.268, 6.492], [9.175, 5.299, 14.549], [5.755, 6.27, 11.032], [8.351, 9.051, 7.736], [9.152, 0.88, 8.321], [5.559, 10.349, 7.113], [1.87, 1.793, 13.468], [4.772, 3.48, 13.627], [2.138, 6.81, 7.755], [4.25, 8.164, 10.75], [9.664, 9.502, 10.049], [6.199, 1.858, 12.067], [1.427, 4.018, 12.137], [9.245, 4.48, 8.464], [2.243, 1.184, 8.146], [7.773, 6.522, 7.831], [7.657, 4.758, 14.371], [4.537, 6.995, 11.83], [9.147, 3.828, 6.955], [1.614, 5.299, 5.697], [5.834, 3.451, 12.475], [8.038, 7.598, 5.494], [1.598, 0.23, 5.744], [6.657, 4.666, 9.091], [1.607, 3.85, 6.502], [4.051, 5.562, 9.014], [10.165, 6.702, 6.86], [6.602, 9.758, 5.973], [5.865, 1.465, 10.511], [1.216, 6.734, 6.42], [2.17, 1.985, 10.749], [6.013, 3.862, 18.679], [4.65, 9.439, 9.885], [2.69, 1.112, 6.577], [1.552, 1.948, 15.101], [3.347, 5.878, 11.863], [8.957, 9.005, 14.035], [7.465, 3.43, 15.342], [3.989, 7.327, 14.831], [8.066, 5.465, 9.011], [5.167, 3.846, 11.01], [7.511, 8.651, 14.645], [8.619, 6.443, 6.458], [5.19, 9.317, 8.345], [2.451, 5.576, 8.768], [8.099, 9.102, 6.124], [5.528, 3.973, 22.689], [4.059, 7.473, 24.076], [2.763, 2.226, 24.451], [8.6, 2.013, 17.514], [5.205, 9.223, 24.501], [8.315, 7.137, 19.791], [1.043, 9.154, 20.901], [8.058, 3.974, 22.498], [1.258, 0.452, 15.725], [6.645, 5.723, 22.979], [1.394, 2.226, 22.976], [3.795, 2.144, 20.71], [6.077, 5.502, 20.796], [2.454, 9.05, 17.718], [1.396, 9.225, 22.974], [1.678, 5.517, 18.812], [10.456, 2.223, 24.503], [5.062, 0.499, 20.292], [0.666, 3.665, 18.887], [2.764, 9.228, 24.448], [2.762, 5.729, 24.45], [4.059, 0.473, 24.079], [4.863, 3.903, 20.427], [3.201, 6.611, 19.444], [7.49, 2.369, 19.087], [9.046, 1.948, 20.357], [7.923, 5.91, 17.173], [0.995, 5.652, 16.993], [2.595, 8.444, 19.554], [2.809, 7.475, 22.491], [9.272, 9.46, 19.803], [5.203, 5.722, 24.501], [3.942, 9.454, 20.45], [8.013, 5.726, 24.455], [6.514, 9.469, 20.85], [6.961, 7.461, 16.177], [0.278, 3.976, 22.689], [1.073, 2.234, 20.916], [0.28, 7.475, 22.688], [10.457, 9.225, 24.501], [9.309, 7.474, 24.081], [5.038, 8.057, 15.864], [3.857, 0.965, 18.514], [10.072, 3.745, 20.567], [6.588, 0.511, 18.805], [7.065, 5.781, 18.99], [4.057, 3.972, 24.079], [8.059, 0.475, 22.497], [8.122, 9.125, 17.172], [8.015, 2.226, 24.456], [8.06, 7.474, 22.497], [2.426, 2.153, 19.204], [6.281, 2.342, 20.825], [6.646, 2.225, 22.981], [6.226, 7.535, 18.274], [0.658, 7.469, 18.958], [3.557, 5.798, 15.163], [2.808, 0.475, 22.492], [5.53, 0.475, 22.689], [9.311, 0.473, 24.08], [0.28, 0.475, 22.685], [1.394, 5.726, 22.975], [7.371, 9.012, 19.102], [5.205, 2.224, 24.506], [6.646, 9.224, 22.978], [10.414, 0.459, 20.485], [5.532, 7.474, 22.688], [9.308, 3.974, 24.083], [8.014, 9.227, 24.454], [10.051, 7.599, 20.575], [2.806, 3.975, 22.495], [10.456, 5.725, 24.504], [8.811, 0.445, 11.735], [9.063, 8.689, 12.44], [6.565, 5.857, 14.911], [0.492, 5.655, 20.748], [0.944, 0.67, 18.85], [0.861, 6.563, 12.379], [10.302, 1.844, 11.779], [0.248, 9.399, 17.055], [8.535, 4.29, 19.383], [4.812, 3.722, 15.798], [3.692, 10.403, 16.269], [7.558, 0.888, 15.768], [9.977, 7.481, 10.966], [2.916, 2.336, 15.919], [9.539, 4.09, 16.743], [10.122, 8.352, 14.956], [5.476, 1.285, 15.865], [2.611, 8.185, 14.89], [1.035, 6.345, 14.799], [3.249, 4.044, 19.043]]}, "structure_after_r2SCAN": {"cell_angstrom": [10.5, 10.5, 30.0], "elements": "O O O O O O O O O Si O O Si Si O Si Si Si O O O O O O O Si O O O O O Si O O O O O O O O O O Si Si Si O Si O O O Si O O O Si Si O O Si Si Si O Si O Si Si O O Si O Si Si O Hf O O O O O O O Hf Hf O O O Hf Hf O Hf O O O Hf Hf O Hf O O O Hf O O O O O O Hf O O O O Hf O O Hf O Hf Hf O O O O Hf O Hf O O O O O Hf O Hf Hf O Hf Hf O Hf O Hf O O Sm O O O O O O Nd O Nd Nd Nd Sm O Nd O O O Nd O", "tags": "10010001001010111010110111011000110111100011001000000010111011111011000022212112122111212112221111111212121121222111112212211211122222122122212211111111111111111111", "positions_angstrom": [[3.181, 10.126, 9.913], [7.977, 2.748, 7.121], [0.426, 9.484, 7.704], [4.678, 7.618, 13.235], [2.584, 2.646, 5.994], [4.185, 0.449, 6.455], [9.515, 9.741, 5.517], [1.528, 5.802, 10.096], [2.039, 4.202, 8.02], [7.746, 1.691, 8.317], [8.448, 0.139, 14.037], [6.371, 1.012, 7.86], [2.941, 1.188, 9.626], [0.568, 9.525, 6.077], [-0.123, 2.964, 15.167], [5.348, 5.095, 9.962], [1.85, 5.449, 11.7], [9.56, 9.828, 8.491], [5.806, 10.323, 10.618], [1.297, 8.131, 5.58], [8.564, 6.156, 10.337], [4.474, 1.801, 9.61], [8.597, 4.931, 5.88], [6.892, 4.313, 12.873], [7.313, 1.914, 9.895], [1.247, 2.346, 12.124], [0.085, 3.268, 6.492], [8.762, 5.386, 14.598], [5.777, 6.256, 11.019], [8.351, 9.051, 7.736], [9.152, 0.88, 8.321], [5.559, 10.349, 7.113], [1.748, 1.85, 13.583], [4.431, 3.471, 13.519], [2.138, 6.81, 7.755], [4.248, 8.108, 10.661], [9.634, 9.528, 10.05], [6.054, 1.891, 12.056], [1.481, 3.956, 12.053], [9.245, 4.48, 8.464], [2.243, 1.184, 8.146], [7.773, 6.522, 7.831], [7.274, 4.81, 14.411], [4.548, 6.993, 11.787], [9.147, 3.828, 6.955], [1.614, 5.299, 5.697], [5.58, 3.46, 12.454], [8.038, 7.598, 5.494], [1.598, 0.23, 5.744], [6.657, 4.666, 9.091], [1.607, 3.85, 6.502], [4.051, 5.562, 9.014], [10.165, 6.702, 6.86], [6.602, 9.758, 5.973], [5.803, 1.469, 10.498], [1.216, 6.734, 6.42], [2.124, 1.816, 10.834], [5.618, 3.992, 18.552], [4.634, 9.424, 9.87], [2.69, 1.112, 6.577], [1.17, 2.052, 15.156], [3.382, 5.866, 11.862], [8.783, 9.02, 14.101], [7.074, 3.458, 15.352], [3.833, 7.551, 14.672], [8.066, 5.465, 9.011], [5.046, 3.843, 10.937], [7.435, 8.24, 14.418], [8.619, 6.443, 6.458], [5.19, 9.317, 8.345], [2.451, 5.576, 8.768], [8.099, 9.102, 6.124], [5.103, 4.091, 22.57], [3.633, 7.591, 23.958], [2.338, 2.344, 24.333], [8.255, 2.134, 17.46], [4.78, 9.341, 24.383], [7.903, 7.306, 19.716], [0.626, 9.278, 20.773], [7.633, 4.093, 22.38], [0.951, 0.532, 15.732], [6.22, 5.841, 22.861], [0.969, 2.344, 22.858], [3.382, 2.253, 20.528], [5.668, 5.618, 20.687], [2.007, 9.11, 17.56], [0.97, 9.343, 22.855], [1.291, 5.633, 18.671], [10.031, 2.341, 24.384], [4.645, 0.613, 20.128], [0.251, 3.796, 18.747], [2.338, 9.346, 24.33], [2.337, 5.847, 24.332], [3.633, 0.591, 23.96], [4.458, 4.023, 20.306], [2.796, 6.748, 19.306], [7.109, 2.519, 19.003], [8.648, 2.077, 20.285], [7.653, 6.026, 17.142], [0.687, 5.686, 16.829], [2.19, 8.571, 19.414], [2.383, 7.593, 22.373], [8.921, 9.623, 19.55], [4.778, 5.84, 24.383], [3.528, 9.566, 20.335], [7.588, 5.844, 24.337], [6.117, 9.6, 20.702], [6.678, 7.5, 16.087], [-0.147, 4.094, 22.571], [0.688, 2.36, 20.783], [-0.146, 7.593, 22.57], [10.032, 9.343, 24.383], [8.884, 7.592, 23.963], [4.82, 8.299, 15.743], [3.439, 0.996, 18.374], [9.694, 3.868, 20.445], [6.203, 0.656, 18.661], [6.693, 5.912, 18.905], [3.632, 4.09, 23.961], [7.633, 0.593, 22.378], [7.694, 9.318, 16.98], [7.589, 2.345, 24.338], [7.635, 7.592, 22.379], [2.052, 2.278, 18.99], [5.865, 2.457, 20.707], [6.22, 2.343, 22.863], [5.872, 7.641, 18.155], [0.231, 7.578, 18.804], [3.248, 6.079, 15.048], [2.383, 0.593, 22.374], [5.105, 0.593, 22.571], [8.886, 0.591, 23.962], [-0.146, 0.593, 22.567], [0.968, 5.844, 22.857], [6.978, 9.155, 18.964], [4.78, 2.342, 24.388], [6.221, 9.342, 22.86], [10.015, 0.608, 20.394], [5.107, 7.592, 22.57], [8.883, 4.092, 23.964], [7.589, 9.345, 24.336], [9.663, 7.716, 20.442], [2.38, 4.093, 22.376], [10.03, 5.843, 24.385], [8.671, 0.489, 11.79], [9.249, 8.818, 12.544], [6.089, 5.801, 14.995], [0.096, 5.788, 20.631], [0.542, 0.815, 18.75], [0.891, 6.459, 12.497], [10.244, 1.876, 11.834], [-0.235, 9.66, 17.165], [8.141, 4.414, 19.308], [4.443, 3.749, 15.694], [3.247, 10.466, 16.128], [7.125, 1.059, 15.797], [10.053, 7.489, 10.997], [2.401, 2.584, 16.119], [9.222, 4.198, 16.639], [9.956, 8.559, 15.123], [5.0, 1.436, 15.763], [2.518, 8.504, 14.607], [0.934, 6.742, 14.839], [2.848, 4.187, 18.937]]}, "notes_on_the_results": {"known_limit": "Where our DFT code holds a lanthanide's 4f shell in the core, it uses pslibrary's PAW files with an added f projector. That projector was set by agreement with VASP, so a repeat in VASP isn't wholly independent. "}, "run_times": ["melt and quench of 2 cells with the learned potential PET-MAD, 64 runs (164 atoms): 2,916 to 4,838 s each on 4 vCPUs (AMD EPYC, Intel Xeon).", "r²SCAN relaxation in our DFT code, 128 runs (164 atoms): 154 to 1,115 s each on 16 vCPUs (AMD EPYC, Intel Xeon).", "HSE06 single point in our DFT code, 4 runs (164 atoms): 474 to 1,267 s each on 16 vCPUs (AMD EPYC, Intel Xeon)."]}